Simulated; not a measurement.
{"formula": "SrIr2Zn", "space_group": "R-3m", "property": "magnetic ground state among collinear orders", "method": {"name": "r²SCAN", "program": "dft", "known_error": "On metals with no moment on V to Ni or in an f shell in our tests, it told rightly whether a magnet has a net moment or is an antiferromagnet in 4 of 7, gave moments to 7 of 18 that have no magnetic order, and made weak magnets' moments several times too large. Its competing phases and elements may have used any of our builds. Put on one zero, their energies agreed within 0.13 meV per atom in nine of ten, but about one magnetic run in fifty ended in another state."}, "notes": ["The moments are spins alone, and a site's is that within a sphere whose radius is about 0.4 of its atom's shortest bond.", "The values with spin–orbit coupling rest on a further run, with no atom moved and the spins started along c. All the others leave it out."], "caution": "Some of these results are doubtful; see the notes after them.", "values": {"magnetic_order": "ferromagnetic", "kind_of_order_is_decided_in_this_method": false, "net_moment_μB_per_formula_unit": 0.19, "magnetisation_T": 0.024, "site_moments_μB": {"Ir": 0.09}, "spin_polarisation_at_fermi_level_percent": -24, "with_spin_orbit": {"net_spin_moment_μB_per_formula_unit": 0.27}, "without_it_on_the_same_k_points": {"net_spin_moment_μB_per_formula_unit": 0.27}, "list_of_orders": [{"order": "parallel spins", "energy_meV_per_magnetic_atom": -1.7}, {"order": "no moments", "energy_meV_per_magnetic_atom": 0}]}, "structure": {"cell": {"a": 4.414, "c": 16.207}, "sites": [["Sr", "3a", 0, 0, 0], ["Ir", "6c", 0, 0, 0.1778], ["Zn", "3b", 0, 0, 0.5]], "relaxed_in": "r²SCAN", "starting_structure": "a calculated one from the Alexandria database"}, "ground_state": {"method": "r²SCAN", "program": "dft", "energy_above_hull_meV_per_atom": 66}, "notes_on_the_results": {"notes": ["By their coarse meshes of k-points, the list's energies can be several meV off.", "The polarisation is averaged over about 0.1 eV, and is negative since it favours the minority spin.", "The magnetic order is undecided, since the lowest states are too close to rank with confidence. The values are for one of them. DFT often gives a metal weak moments that the real one lacks, so this one's may not be real.", "No state is clearly lower than this one, of those found from eight collinear starts. The list's distances and energies, per Ir, are from rougher runs with fewer k-points, on the structure relaxed from parallel spins. With the two compared states relaxed and with the full k-points, the best other state lies 0.3 meV per Ir higher. One rougher run, whose opposed spins are slight within the atomic spheres, ended 0.6 meV per Ir above parallel spins, and isn't counted among the other states.", "Its states at the Fermi level have no value with spin–orbit coupling, since the ground state and the further runs with it and without it don't all have the same net moment, which may or may not be the coupling's doing."]}}